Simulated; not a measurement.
{"title": "SiH₄ leaving (*Si)SiH₃, with a neighbour's H, on Si₀.₅Ge₀.₅(100)-(2×1), with one H on each dimer atom (after 2 H₂), at site 2", "sort": "elimination of a saturated product", "process": "chemical etching, by neutral molecules or atoms in a vacuum, with no ions, light or solvent", "equation": "(*Si)SiH₃ + *Ge–H → *Si + *Ge + SiH₄(g)", "notation": "A star marks an atom that is bound to the rest of the solid, a dot a dangling bond, and (g) one molecule or atom in the gas.", "surface": "Si₀.₅Ge₀.₅(100)-(2×1), with one H on each dimer atom. The surface had already been through (*Ge)(*GeH)(*Si)SiH + H₂(g) → (*Ge)(*Si)SiH₂ + *GeH₂. Then came (*Ge)(*Si)SiH₂ + H₂(g) → (*Si)SiH₃ + *GeH. Each earlier step gave the lowest such product that a search found, whatever its barrier.", "series": [{"series": "A surface atom takes a neighbour's end group (the atom's end groups: H₃; the atom's bonds to the solid: 1; the earlier steps: 2 × H₂; the group that moves: H)", "what_changes": "the surface and its site", "here": "Si₀.₅Ge₀.₅(100)-(2×1), with one H on each dimer atom; site 2; (*Si)SiH₃"}], "method": {"slab": "The slab was cut from the bulk crystal, with 7 atomic layers and an H-capped back. The lowest 2 layers and their H are held. For this record DFT relaxed all but the 32 held atoms of the slab's 84 (Ge₂₈Si₂₈H₂₈), in a periodic cell of 11.07 by 11.07 Å at 90° (1.22 nm²) that is 25 Å high. The cell's sides and the held atoms' places were set beforehand, with our DFT code, another plane-wave PAW code.", "dft": "Plane-wave PAW DFT in VASP 6.6.1, with a cutoff of 500 eV, a 2×2 mesh of k-points shifted from Γ by 0.5 and 0.5 of a step, Gaussian smearing of 0.01 eV and a dipole correction. Each gas is one molecule in a box, at the same cutoff. The PAW datasets are VASP's Ge_GW, Ge_d, H_GW and Si, whose projectors are applied in real space on slabs. Of an element's two, the one with the d shell as valence is for its atoms in the bonds that the search named, those that leave, those bound to N, O or F before the step, and a gas's. Structures were converged on r²SCAN+rVV10's own forces, to 0.03 eV/Å unless a doubt says otherwise, by our optimiser, in which a learned potential only chooses the next point. Each energy is then a single point from a fresh start, with its total moment held at a whole number. Where a closed shell on a slab had orbitals that polarise easily, or a narrow gap, a start with opposed moments was tried too, and a triplet if that won, if the gap was narrow or, in r²SCAN+rVV10, if one atom had filled and empty levels close together. A molecule with a small gap was tried at other total moments. Other methods began from r²SCAN+rVV10's moments, and on a slab kept an open shell's total. The lowest state is given, and that search can miss a lower one. The values in HSE06-D3(BJ), rev-vdW-DF2 and RPBE are such single points on r²SCAN+rVV10's structures, and not those methods' own minima or saddles. RPBE has no dispersion term, so can put a state that dispersion binds, as it does a large adsorbed molecule, far too high. Short launches in RPBE start each run, seed its spins, and print the charges of r²SCAN+rVV10's orbitals, which they then hold still. Their energies and forces, of which VASP can warn, aren't used. HSE06's exact exchange is on VASP's coarser grid (PRECFOCK = Fast), which by an estimate puts about 1% of such cases off by 0.02 to 0.05 eV, or over 10% of a small value.", "search": "Paths were searched with the potential PET-MAD (PET-MAD-S 1.6, learned from r²SCAN without spin), with D3(BJ) added. From 2 choices of reacting atoms it relaxed 99 poses with the bonds half made, tried to climb from 5 of them to saddles, and drove the bonds from 10 other starts, and found 6 paths, repeats included. 2 of the lowest paths were then tried in DFT. The record gives the lowest, preferring those without side reactions. Each saddle has a negative curvature in DFT, and was followed down on both sides. A lower path, or another reaction altogether, may exist. Beside those counts, a second search from 23 new starts, with another learned potential, offered DFT no further path. The lowest product was also sought by a second search, from new starts.", "clusters": "A value “on a cluster” is the slab's in HSE06-D3(BJ), plus the named method's less HSE06-D3(BJ)'s on H22Ge7Si5, which is cut from each structure around the reacting atoms, with H on its 16 cut bonds. A gas is its own cluster. Those runs are PySCF's, all-electron and scalar-relativistic (X2C), with density fitting and no counterpoise correction. The functionals are in x2c-TZVPPall with added diffuse functions, and the VV10 and rVV10 terms are evaluated on densities that were converged without them. Whatever the cluster leaves out, such as most of a molecule's binding by dispersion, stays the hybrid's. As a test of the cut, the change from r²SCAN+rVV10 to HSE06-D3(BJ) in the barrier differs by 0.04 eV between cluster and slab, or 2% of that value. In six steps of deposition, ωB97M-V's values on a cluster lay a mean 0.07 eV (6%) from its values on the whole slab in our DFT code, mostly binding more, and 0.19 eV (25%) for one adsorption.", "zero_point_terms": "They are harmonic, from the vibrations of 15 atoms at and around the reacting bonds, with all the others held. DFT's are from central differences of 0.03 Å, which soften the turning of an X–H, so that a free H₂'s or HF's reads up to about 200i cm⁻¹. "}, "known_errors": ["Against seven measured activation energies of eliminations from silanes, halodisilanes and germanes in the gas, r²SCAN+rVV10 with zero-point terms was off by 0.18 eV on average (8%), and missed our mark on the changes between like reactions (0.28 eV off, or about 100% of their mean size). On those molecules ωB97M-V (7%) and CCSD(T) (5%) met our marks. Taking SiF₂, SiCl₂, GeCl₂ or GeBr₂ out of a whole dimer on a perfect (100) terrace needed about twice the energy that their measured desorption temperatures imply (2.1 eV or 93% more, for an assumed prefactor of 10¹⁴ per second), which missed our mark, so a real face probably loses them by another route. These checks, and any counts of repeated searches, are from calculations in our DFT code, another code. The quickest 26 of 28 steps that were searched afresh in both codes had the same sort of outcome, though in one a search found only a part of the path. Their r²SCAN+rVV10 barriers and other energies differed by a mean 0.018 eV (under 2%), and by at most 0.05 eV but for two reaction energies (0.13 and 0.28 eV), whose searches probably found different products. The other 2 weren't compared.", "In a random 44 steps with a whole barrier, a harder search from another seed moved that by a mean 0.04 eV (3%), and lowered no highest saddle by over 0.05 eV, but in two it found only a barrier 0.3 or 0.5 eV (5 or 48%) higher. Of eight with a partial or stray path, it lowered one by 1.05 eV (75% of those barriers' mean). Of 11 with no barrier, it gave a saddle in one. ", "Energies are electronic ones, extrapolated to no smearing, with no zero-point, thermal or entropy terms and no spin–orbit coupling. They hold for this slab and coverage, and the slab's size wasn't varied for this case.", "A surface that earlier steps prepared may not be in its lowest form. ", "The earlier steps leave the group in a pit, where its neighbours' new atoms can press on it, and its leaving relieves that strain. "], "doubts": ["The alloy is one random arrangement, with each layer half Ge and every dimer Si–Ge, whereas Ge gathers at a real face."], "reacting_bonds": {"mechanism_searched": "The reacting Si atom takes H from a nearby atom, and leaves. The two atoms that lose a bond are free to join.", "site_and_mechanism": "from a nearby atom", "bonds_to_form": ["Si49–H84"], "bonds_to_break": ["Ge41–H84", "Si49–Si42"], "pairs_that_the_search_drew_together": ["Ge41–Si42"]}, "outcome": "One saddle was found on the path.", "values": [{"quantity": "barrier", "definition": "The energy of the saddle less that of the surface before the step.", "eV": {"r²SCAN+rVV10": 1.73, "HSE06-D3(BJ)": 1.74, "rev-vdW-DF2": 1.43, "RPBE": 1.31, "ωB97M-V on a cluster": 1.76}, "agreement": "The slab's 3 methods with dispersion span 0.31 eV, or 18% of r²SCAN+rVV10's value.", "zero_point_term_to_add_eV": {"r²SCAN+rVV10": -0.07}}, {"quantity": "reverse barrier", "definition": "The energy of the saddle less that of the path's end.", "eV": {"r²SCAN+rVV10": 0.56, "HSE06-D3(BJ)": 0.45, "rev-vdW-DF2": 0.59, "RPBE": 0.73, "ωB97M-V on a cluster": 0.31}, "agreement": "The slab's 3 methods with dispersion span 0.14 eV, or 25% of r²SCAN+rVV10's value.", "zero_point_term_to_add_eV": {"r²SCAN+rVV10": -0.02}}, {"quantity": "reaction energy", "definition": "The energy of the products apart less that of the surface before the step. It's negative where the step releases energy. The surface after is the lowest of 2 relaxed forms.", "eV": {"r²SCAN+rVV10": 1.43, "HSE06-D3(BJ)": 1.64, "rev-vdW-DF2": 1.11, "RPBE": 0.41, "ωB97M-V on a cluster": 1.77}, "agreement": "The slab's 3 methods with dispersion agree on the sign, and span 0.53 eV, or 37% of r²SCAN+rVV10's value. RPBE, without dispersion, has the same sign as r²SCAN+rVV10.", "zero_point_term_to_add_eV": {"r²SCAN+rVV10": -0.07}}, {"quantity": "reaction energy before anything leaves", "definition": "The energy of the path's end less that of the surface before the step.", "eV": {"r²SCAN+rVV10": 1.18, "HSE06-D3(BJ)": 1.28, "rev-vdW-DF2": 0.84, "RPBE": 0.58, "ωB97M-V on a cluster": 1.45}, "agreement": "The slab's 3 methods with dispersion agree on the sign, and span 0.44 eV, or 37% of r²SCAN+rVV10's value. RPBE, without dispersion, has the same sign as r²SCAN+rVV10.", "zero_point_term_to_add_eV": {"r²SCAN+rVV10": -0.05}}, {"quantity": "desorption energy of what leaves", "definition": "The energy of the products apart less that of the path's end. It includes the surface's relaxation afterwards, and no barrier to it was searched for.", "eV": {"r²SCAN+rVV10": 0.25, "HSE06-D3(BJ)": 0.36, "rev-vdW-DF2": 0.27, "RPBE": -0.17, "ωB97M-V on a cluster": 0.32}, "agreement": "The slab's 3 methods with dispersion agree on the sign, and span 0.11 eV, or 44% of r²SCAN+rVV10's value. RPBE, without dispersion, has the opposite sign to r²SCAN+rVV10.", "zero_point_term_to_add_eV": {"r²SCAN+rVV10": -0.03}}], "rate_constants": {"about": "log₁₀ of rates in s⁻¹ over one saddle at one site, by harmonic transition-state theory. Each takes its method's energies, and r²SCAN+rVV10's quantum vibrations of the atoms that the zero-point terms cover, with those under 50 cm⁻¹ raised to that. The spread is that of the methods with dispersion. It isn't the whole error, since tunnelling, other paths, anharmonic motion and the other atoms' entropy are left out. None is given where a barrier is too low for the theory, or from a molecule that the method binds by under 3kT. They haven't been checked against measurements, and aren't rates of growth or etching.", "tables": [{"of": "From the surface before the step over the saddle.", "rates": [{"celsius": 25, "log10_per_second": {"r²SCAN+rVV10": -14.4, "HSE06-D3(BJ)": -14.4, "rev-vdW-DF2": -9.2, "RPBE": -7.2, "ωB97M-V on a cluster": -14.7}, "spread_in_decades": 5.5}, {"celsius": 250, "log10_per_second": {"r²SCAN+rVV10": -1.9, "HSE06-D3(BJ)": -2.0, "rev-vdW-DF2": 1.0, "RPBE": 2.2, "ωB97M-V on a cluster": -2.1}, "spread_in_decades": 3.1}, {"celsius": 600, "log10_per_second": {"r²SCAN+rVV10": 4.7, "HSE06-D3(BJ)": 4.7, "rev-vdW-DF2": 6.5, "RPBE": 7.2, "ωB97M-V on a cluster": 4.6}, "spread_in_decades": 1.9}]}, {"of": "Backwards from the path's end over the saddle.", "rates": [{"celsius": 25, "log10_per_second": {"r²SCAN+rVV10": 2.8, "HSE06-D3(BJ)": 4.5, "rev-vdW-DF2": 2.2, "RPBE": null, "ωB97M-V on a cluster": 7.0}, "spread_in_decades": 4.8}, {"celsius": 250, "log10_per_second": {"r²SCAN+rVV10": 6.5, "HSE06-D3(BJ)": 7.5, "rev-vdW-DF2": 6.2, "RPBE": null, "ωB97M-V on a cluster": 8.9}, "spread_in_decades": 2.7}, {"celsius": 600, "log10_per_second": {"r²SCAN+rVV10": null, "HSE06-D3(BJ)": 9.2, "rev-vdW-DF2": 8.4, "RPBE": null, "ωB97M-V on a cluster": 10.0}}]}]}, "notes": ["A separate search over sites and conformers found no product of this equation alone that lies more than 0.05 eV below this path's."], "states": {"about": "All of these are r²SCAN+rVV10's, unless a key names another method. An atom's number is its place in the cell, and a bonded neighbour is any atom within about 1.3 times the sum of the covalent radii, which at a saddle can be a mere contact. Energies count from the surface before the step, with any arriving gas far away. An imaginary wavenumber is from DFT's curvature along a direction that the optimiser's model gave, so its size is roughly a lower limit. Stiff vibrations are the harmonic ones above 1300 cm⁻¹, of the atoms around the reacting bonds alone. A slab's gap and edges are those of the whole thin slab at its k-points, surface states and underside included, so they aren't the material's own. Those points omit Γ, so they can overstate even the slab's gap, and serve only to compare states. Where a molecule has no bound empty level, its LUMO is a state of its box. The dipole is the whole cell's, and is positive where its positive end is on top. Bader's charges are left out where their basins were doubtful, and on a slab with covalent bonds between like atoms, where their signs can mislead. Hirshfeld's are on another scale, and are usually several times smaller. ", "in_order": [{"state": "the surface before the step", "is": "a minimum", "energy_eV": 0.0, "lengths_Å": {"Si49–H84": 2.34, "Ge41–H84": 1.54, "Si49–Si42": 2.35, "Ge41–Si42": 4.12}, "stiff_vibrations_per_cm": [2055, 2061, 2093, 2157, 2194, 2209], "bonded_neighbours_Å": {"Ge41": "H84 1.54, Ge36 2.40, Ge56 2.42, Ge33 2.44", "Si42": "Si49 2.35, Si34 2.37, Si37 2.39, Ge50 2.40", "Si49": "H83 1.48, H81 1.48, H73 1.49, Si42 2.35", "H84": "Ge41 1.54"}, "hirshfeld_charges_e": {"Ge41": 0.05, "Si42": 0.01, "Si49": 0.18, "H84": -0.07}, "gap_eV": {"r²SCAN+rVV10": 1.8, "HSE06-D3(BJ)": 2.2}, "band_edges_from_the_vacuum_eV": {"r²SCAN+rVV10": {"highest_filled": -5.1, "lowest_empty": -3.3}, "HSE06-D3(BJ)": {"highest_filled": -5.31, "lowest_empty": -3.11}}, "dipole_e_Å": -0.02}, {"state": "the path's start", "is": "a minimum", "energy_eV": 0.0, "lengths_Å": {"Si49–H84": 2.34, "Ge41–H84": 1.54, "Si49–Si42": 2.35, "Ge41–Si42": 4.13}}, {"state": "the saddle", "is": "a saddle", "energy_eV": 1.73, "lengths_Å": {"Si49–H84": 1.53, "Ge41–H84": 1.96, "Si49–Si42": 3.32, "Ge41–Si42": 3.98}, "angles_deg": {"Ge41–H84–Si49": 176, "Si42–Si49–H84": 70}, "stiff_vibrations_per_cm": [1828, 2028, 2096, 2170, 2249, 2271], "bonded_neighbours_Å": {"Ge41": "H84 1.96, Ge36 2.42, Ge56 2.43, Ge33 2.44", "Si42": "Si37 2.35, Si34 2.38, Ge50 2.42", "Si49": "H73 1.48, H83 1.48, H81 1.49, H84 1.53", "H84": "Si49 1.53, Ge41 1.96"}, "hirshfeld_charges_e": {"Ge41": 0.13, "Si42": -0.09, "Si49": 0.29, "H84": -0.08}, "gap_eV": {"r²SCAN+rVV10": 0.57, "HSE06-D3(BJ)": 0.92}, "dipole_e_Å": 0.07}, {"state": "the path's end", "is": "a minimum", "energy_eV": 1.18, "lengths_Å": {"Si49–H84": 1.48, "Ge41–H84": 3.07, "Si49–Si42": 4.46, "Ge41–Si42": 3.27}, "stiff_vibrations_per_cm": [2051, 2063, 2213, 2222, 2229, 2230], "bonded_neighbours_Å": {"Ge41": "Ge36 2.43, Ge33 2.47, Ge56 2.56", "Si42": "Si37 2.35, Si34 2.38, Ge50 2.49", "Si49": "H73 1.48, H83 1.48, H81 1.48, H84 1.48", "H84": "Si49 1.48"}, "hirshfeld_charges_e": {"Ge41": 0.02, "Si42": 0.03, "Si49": 0.26, "H84": -0.08}, "gap_eV": {"r²SCAN+rVV10": 0.69, "HSE06-D3(BJ)": 1.01}, "dipole_e_Å": -0.03}, {"state": "the surface after the step", "is": "a minimum", "lengths_Å": {"Ge41–Si42": 3.26}, "stiff_vibrations_per_cm": [2052, 2068], "bonded_neighbours_Å": {"Ge41": "Ge36 2.43, Ge33 2.47, Ge56 2.57", "Si42": "Si37 2.35, Si34 2.38, Ge50 2.49"}, "hirshfeld_charges_e": {"Ge41": 0.01, "Si42": 0.02}, "gap_eV": {"r²SCAN+rVV10": 0.68, "HSE06-D3(BJ)": 1.0}, "band_edges_from_the_vacuum_eV": {"r²SCAN+rVV10": {"highest_filled": -5.17, "lowest_empty": -4.49}, "HSE06-D3(BJ)": {"highest_filled": -5.34, "lowest_empty": -4.34}}, "dipole_e_Å": -0.04}, {"state": "the leaving gas", "is": "a molecule of SiH₄", "lengths_Å": {"Si49–H84": 1.48}, "stiff_vibrations_per_cm": [2231, 2241, 2242, 2243], "bonded_neighbours_Å": {"Si49": "H73 1.48, H81 1.48, H83 1.48, H84 1.48", "H84": "Si49 1.48"}, "hirshfeld_charges_e": {"Si49": 0.29, "H84": -0.07}, "homo_lumo_gap_eV": {"r²SCAN+rVV10": 8.75, "HSE06-D3(BJ)": 9.0}}]}, "structures": {"about": "Positions in Å of the reacting groups and the atoms that hold them, with the vacuum along +z. The minima and saddles are r²SCAN+rVV10's. The slab is periodic in its plane, so two bonded atoms may be printed a cell apart.", "the path's start": "Ge33 2.73 5.49 12.61; Si34 5.56 8.37 12.61; Ge36 5.57 2.74 12.38; Si37 8.17 5.49 12.51; Ge41 4.15 3.96 13.88; Si42 6.96 6.98 13.93; Si49 5.62 6.73 15.84; Ge50 8.87 7.84 15.11; Ge56 3.24 2.13 15.16; H73 6.09 5.70 16.80; H81 4.16 6.57 15.59; H83 5.79 8.07 16.47; H84 5.18 4.69 14.75", "the saddle": "Ge33 2.66 5.55 12.57; Si34 5.62 8.26 12.69; Ge36 5.64 2.81 12.44; Si37 8.20 5.57 12.46; Ge41 3.97 3.90 13.80; Si42 6.81 6.68 14.00; Si49 4.85 5.86 16.55; Ge50 8.70 7.73 15.10; Ge56 3.19 2.05 15.17; H73 6.16 5.41 17.04; H81 3.79 5.48 17.53; H83 4.76 7.30 16.26; H84 4.48 5.04 15.31", "the path's end": "Ge33 2.74 5.51 12.63; Si34 5.50 8.29 12.66; Ge36 5.60 2.83 12.40; Si37 8.20 5.48 12.41; Ge41 4.46 4.33 13.94; Si42 6.75 6.65 13.85; Si49 4.03 6.01 17.32; Ge50 8.64 7.66 15.12; Ge56 3.37 2.33 15.13; H73 4.82 4.77 17.56; H81 3.32 6.38 18.57; H83 4.94 7.10 16.91; H84 3.04 5.75 16.26"}, "run_times": ["search for the lowest product with the learned potential PET-MAD and D3(BJ), 3 runs (82 to 84 atoms): 163 to 180 s each on 16 vCPUs (AMD EPYC).", "relaxations with the learned potential PET-MAD and D3(BJ) (84 atoms): 135 s on 8 vCPUs (AMD EPYC).", "search for the step's paths with the learned potential PET-MAD and D3(BJ) (84 atoms): 1,601 s on 16 vCPUs (AMD EPYC).", "starts for a second search with the learned potential PET-MAD and D3(BJ) (84 atoms): 306 s on 8 vCPUs (AMD EPYC).", "searches for saddles and their ends with a learned potential, and not DFT (84 atoms): 61 s on one shared H100.", "first guesses at the step's saddles with the learned potential PET-MAD and D3(BJ) (84 atoms): 351 s on 16 vCPUs (AMD EPYC).", "relaxations with a learned potential, and not DFT (79 atoms): 8 s on one shared H100.", "checks of the proposed structures with the learned potential PET-MAD and D3(BJ) (84 atoms): 40 s on 8 vCPUs (Intel Xeon).", "single points of a molecule or a capped cluster in HSE06-D3(BJ), ωB97M-V, r²SCAN+rVV10, in a triple-zeta basis, in PySCF, 3 runs (34 atoms): 438 to 808 s each on 32 vCPUs (AMD EPYC, Intel Xeon).", "single points of a molecule or a capped cluster in HSE06-D3(BJ), ωB97M-V, r²SCAN+rVV10, in a triple-zeta basis, in PySCF (29 atoms): 553 s on 16 vCPUs (AMD EPYC).", "single points of a molecule or a capped cluster in HSE06-D3(BJ), ωB97M-V, r²SCAN+rVV10, in a triple-zeta basis, in PySCF (5 atoms): 12 s on 8 vCPUs (AMD EPYC)."]}